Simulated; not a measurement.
{"formula": "Ta9VO25", "space_group": "I-4", "property": "point defect", "of": {"defect": "Mo on V's site"}, "method": {"name": "r²SCAN supercell at one k-point, searched from several starting structures in PBEsol, relaxed in VASP, given its energies by single points in our DFT code, corrected for its size, and set against HSE06's band edges", "program": "VASP 6.6.1 for the supercells' structures, with our DFT code for their energies, our DFT code for the band edges and the permittivity, and pydefect 0.10.1 for the correction", "known_error": "Twenty donors' levels were 0.15 eV from measured ones on average, but the seven deeper than 0.1 eV were 0.4 off and the worst 1.4; formation energies were 0.5 eV off for Schottky and Frenkel pairs, nearly all in halides, and a like calculation of neutral oxygen vacancies was 0.8 eV off. All those tests but the oxygen vacancies' had VASP's energies for the supercells, and not our DFT code's. The cells weren't relaxed again in our DFT code, which would usually change the energies only slightly."}, "notes": ["Charges from +1 to −1 were calculated, in a supercell of 105 atoms whose images lie 11.5 Å apart. There, at one mean-value k-point, away from Γ, VASP relaxed eight defect structures with PBEsol, and then, with r²SCAN, the best at each charge that the defect held. A relaxation stops, often at its first step in the second functional, once it is predicted to gain under 4 meV more in the first or 8 meV in the second, and that gain is counted. One that runs out of steps may have up to 50 meV left. The size correction (after Kumagai and Oba) uses a static permittivity of 35 to 55 by axis.", "Only the nearest neighbours are listed, so longer bonds may be left out. In such a compound of Ta and V, HSE06's gap may be too wide as well as too narrow, and the levels' depths err with it. The edges' error also passes into the formation energies of charged states, and of those with a shallow or localised carrier.", "The remaining notes are on the crystal's structure and ground state.", "In our tests on thirteen oxides of pentavalent V, the gap in r²SCAN was from 13% narrower than the measured one to 30% wider, and more often wider."], "caution": "Some of these results are doubtful; see the notes after them.", "structure": {"cell": {"a": 15.734, "c": 3.828}, "sites": [["Ta", "2a", 0, 0, 0], ["Ta", "8g", 0.1033, 0.2201, 0.9984], ["Ta", "8g", 0.1184, 0.6764, 0.997], ["V", "2c", 0, 0.5, 0.25], ["O", "2b", 0, 0, 0.5], ["O", "8g", 0.0114, 0.7211, 0.9954], ["O", "8g", 0.052, 0.1157, 0], ["O", "8g", 0.0563, 0.4275, 0.4885], ["O", "8g", 0.1128, 0.2524, 0.4975], ["O", "8g", 0.1475, 0.6585, 0.5024], ["O", "8g", 0.1767, 0.7833, 0.0066]], "relaxed_in": "r²SCAN", "starting_structure": "a calculated one from the Materials Project"}, "values": {"host_band_gap_eV": 4.05, "stable_charges": [1], "further_charges_may_be_stable": true, "transition_levels": [], "formation_energy_with_fermi_level_at_valence_band_top_eV": {"+1": -3.17}, "formation_energy_with_fermi_level_in_mid_gap_eV": -1.14, "growth_for_these_energies": {"favours_the_defect": "most", "chemical_potentials_from_elements_at_0_K_eV": {"Mo": -1.16, "V": -2.95}, "in_equilibrium_with": ["solid Ta₂O₅ (structure by analogy)", "solid Ta₁₂MoO₃₃ from the Materials Project", "solid TaVO₄ from the Materials Project"]}}, "ground_state": {"method": "r²SCAN", "program": "our DFT code", "energy_above_hull_meV_per_atom": 0, "magnetic_order": "none"}, "notes_on_the_results": {"notes": ["Aligned by the mean electrostatic potential, HSE06's valence-band top lies 0.70 eV below r²SCAN's, and its conduction-band bottom 0.35 eV above r²SCAN's, whose gap is 3.00 eV with the supercell's settings. These values leave out spin–orbit coupling, which hardly changes the ground state's gap. Unless it is said below, a deep level stays put while those edges move, so its depth changes by that edge's shift.", "The formation energies and levels are from single points in our DFT code with r²SCAN, at the same k-point, on the structures that VASP relaxed: the perfect cell's and the defect's at charges of +1 and −1, and also as the trapped electron distorts it. The elements' energies are our DFT code's too, as the chemical potentials are. The structures, the spins, the orbitals that decide which states count and the relaxation that follows a capture are VASP's. So are r²SCAN's own gap and band edges above, and the energy by which the perfect crystal traps a carrier, which therefore compares only roughly with the energies here.", "It isn't known whether the defect can turn negative.", "At a charge of +1, it has 4 O at 1.76 Å, where V had 4 O at 1.71 Å. At a charge of 0 the defect has the localised electron. 72% of its orbital is on one V. The V's 4 bonds to O, of 1.72 Å, lengthen by 0.05 Å.", "The following capture's numbers are only for information, and aren't settled, since the energy of one of its two charges isn't. At a charge of 0 the defect can capture a hole from the valence-band top, which frees 3.42 eV. The atoms then move, by 1.9 amu^½ Å in mass-weighted distance, and give 0.97 eV to phonons, so the emission peaks at 2.45 eV. Of that relaxation, 0.32 eV is the correction for the cell's size, mostly for the ions' polarisation beyond it. The motion and its forces are only those within the cell. By the forces that set off that motion, the phonons' mean energy is 94 meV, and so the Huang–Rhys factor is 10. That makes the band 0.71 eV wide at half its height in the cold, and 0.73 eV at 300 K. The two states' parabolas cross 1.5 eV up, which is the classical barrier to capture without light. Any error in HSE06's gap passes into these energies.", "Where Mo has a partly filled d or f shell, its levels are less sure, since r²SCAN misplaces such a shell. At a charge of −1 the extra electrons spread widely from each of the search's usual starting structures that settled in PBEsol, whose conduction band lies too low. So three distorted starting structures were relaxed again at a k-point where that band lies 0.19 eV higher. The lowest structure that kept those electrons localised gave no such state back at the usual k-point, with its atoms held. A DX centre isn't ruled out.", "An electron traps itself beside it by 0.66 eV, and in the perfect crystal by 0.65 eV, both by VASP, so the defect hardly binds it, and the energy and levels at a charge of 0 aren't counted.", "These numbers aren't settled, and are only for information. With the Fermi level at the valence-band top, the formation energy came out at 0.25 eV at a charge of 0. A localised carrier's energy is from an orbital of the distorted cell without it, and moves with its band edge from r²SCAN to HSE06. Counted from the valence-band top, the runs put the level (+1/0) at 3.42 eV.", "O₂ is taken as no richer than at 1000 K and 1 bar, and all else is at 0 K. With the Fermi level less than 3.17 eV above the valence-band top its energy is below zero, so it would form until it had pushed the Fermi level back."]}, "run_times": {"this_property": ["Our DFT code, r²SCAN single point, 5 runs: from 26 s (35 atoms, 24 k-points) to 2.0 min (105 atoms, 1 k-point, charged cell) on 4 vCPUs, summing to 6.2 min.", "Our DFT code, HSE06 single point with band energies (35 atoms, 24 k-points, bands at 3 k-points): 5.2 min on 16 vCPUs (AMD EPYC).", "Our DFT code, r²SCAN single point with band energies (35 atoms, 40 k-points, bands at 4 k-points): 15 s on 16 vCPUs (AMD EPYC).", "Our DFT code, r²SCAN single point with band energies (35 atoms, 40 k-points, bands at 13 k-points): 52 s on 4 vCPUs (Intel Xeon).", "Our DFT code, r²SCAN DFPT Γ-point phonons, permittivity and Born charges with their ground state (35 atoms, 24 k-points, further k-points of its own for the field's response): 2.6 min on 16 vCPUs (AMD EPYC).", "Our DFT code, r²SCAN DFPT Γ-point phonons with their ground state (35 atoms, 80 k-points): 4.8 min on 16 vCPUs (AMD EPYC).", "pydefect, finite-size charge corrections, 16 runs: 2 to 6 s each on 4 vCPUs, summing to 46 s.", "Its runs, timed or not, include those on the perfect crystal, and any on an element, but not those behind its hull of competing phases."]}}